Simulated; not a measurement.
{"formula": "SrWF6", "space_group": "R-3", "property": "band gap and magnetic moments under pressure", "method": {"name": "r²SCAN+U (U = 3 eV on W), from cells of slightly less and more volume with the shape and atoms relaxed, at 0 K", "program": "dft", "known_error": "In our tests of r²SCAN on nine mostly stiff crystals without moments, the gap's dE/d ln V was on average 1.0 eV from the measured one and its dE/dP 7 meV per GPa, though a soft crystal's error per GPa can be many times that, and those tests say nothing of a magnet's slopes."}, "notes": ["The slopes leave out spin–orbit coupling, which can change them.", "The remaining notes are on the crystal's structure and ground state.", "The gap in r²SCAN+U may be too narrow, but a U on Mo or W can also open a gap in a crystal that is really a metal.", "The magnetic orders were compared without spin–orbit coupling, which is strong on W, and can change which is lowest.", "r²SCAN+U can choose the wrong magnetic order, or give one to a crystal that really has none."], "caution": "Some of these results are doubtful; see the notes after them.", "values": {"gap_slope_with_pressure_meV_per_GPa": null, "gap_slope_with_log_volume_eV": null, "least_direct_gap_slope_with_log_volume_eV": null, "log_moment_slope_with_log_volume": null, "hydrostatic_bulk_modulus_GPa": null}, "structure": {"cell": {"a": 5.52, "c": 15.954}, "sites": [["Sr", "3a", 0, 0, 0], ["W", "3b", 0, 0, 0.5], ["F", "18f", 0.0415, 0.3889, 0.2419]], "relaxed_in": "r²SCAN+U (U = 3 eV on W)", "starting_structure": "a guess, made by putting other elements into another crystal's structure, and relaxing or resizing it with learned potentials"}, "ground_state": {"method": "r²SCAN+U", "program": "dft", "energy_above_hull_meV_per_atom": 0, "band_gap_eV": 2.27, "band_gap_with_spin_orbit_eV": 2.16, "magnetic_order": "ferromagnetic", "kind_of_order_is_decided_in_this_method": false}, "notes_on_the_results": {"notes": ["Under pressure the stress doesn't follow the strain smoothly, as happens near a transition, so the numbers that follow may be far off, and don't count as results. With 2% less and more volume (steps of 0.02 in ln V), and the shape and atoms relaxed, in the same magnetic order, the pressure changes by +0.08 and −0.04 GPa, which is a bulk modulus of 3.0 GPa. Each 1% of volume changes a by 0.60% and c by −0.20%. The r²SCAN+U gap changes by +2 meV when squeezed and by −3 meV when stretched, so dE/d ln V is −0.13 eV and dE/dP is 43.6 meV per GPa. The least direct gap changes by 0 meV when squeezed and by 0 meV when stretched, so its dE/d ln V is 0.00 eV and its dE/dP is 0.2 meV per GPa. The integral of the spin density's size, which is 0.26 μB per atom, changes by +0.01% when squeezed and by −0.01% when stretched, so d ln m/d ln V is −0.01. The net moment doesn't change.", "Its elastic constants didn't settle whether the structure is mechanically stable, and these results are for it with its symmetry kept.", "The remaining notes are on the crystal's structure and ground state.", "The magnetic order is undecided, since the lowest states are too close to rank with confidence.", "The gap depends on the order: in r²SCAN+U and on the same k-points, another state, with opposed spins and no net moment, has a gap that is 0.13 eV wider."]}, "run_times": {"this_property": ["r²SCAN+U relaxation in a fixed cell, 5 runs (8 atoms, 320 k-points, spin-polarised): from 8 s (2 steps) to 15 s (3 steps) on 16 vCPUs, summing to 55 s.", "r²SCAN+U single point with band energies, 3 runs (8 atoms, 320 k-points, bands at 55 k-points, spin-polarised): 6 to 8 s each on 16 vCPUs (AMD EPYC), summing to 21 s.", "Together these used 20 vCPU-minutes."]}}